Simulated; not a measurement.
{"material": "amorphous SiO₂/largely crystalline HfO₂ with an oxide layer of 50% Ca and 50% La", "family": "dipole layers between amorphous silica and largely crystalline hafnia", "design": {"dopant": "Ca", "codopant": "La", "share": 50}, "added_cations_1e14_per_cm2": {"Ca": 3.63, "La": 3.63}, "method": "Learned potentials made this structure. NEP89 quenched the two films, and PET-MAD relaxed them, and then, with every mass set to 25 u, melted the middle of the stack at 5000 K, held it at 3200 K for 4.5 ps, cooled it to 1400 K in 9 ps and then to 100 K, and relaxed it. r²SCAN at 500 eV (PAW, Γ point, dipole correction) then relaxed it for up to 12 steps, towards 0.12 eV/Å. Atoms tagged 0 stayed where the potentials put them, and those tagged 2 moved as one body. The undoped stacks' and crystalline oxides' values were calculated beforehand in the DFT code, with the same PAW files. A threshold shift is the vacuum step of a blank, which is the same stack with a layer of HfO₂, less this stack's.", "check_against_measurements": "This method missed its check: for six elements, differences between mean shifts were 0.32 V off, where 0.25 was allowed and predicting no change gives 0.44. That supports a large change's direction, and not its size. The other quantities are unchecked. No measured shift was compared for Ca.", "limits": "There is no silicon channel, gate metal or fixed charge, and the layer was put at the interface by hand. The potentials have no explicit long-range electrostatics. PET-MAD's energies favour large dipoles more than r²SCAN's do, so it probably exaggerates differences between layers. The slab's free faces can set its gap. The melt's height is fixed by an assumed volume for each oxide, which the added thickness mostly repeats.", "note": "This is one small glass. Its step scatters from glass to glass by 0.6 to 1.2 V, depending on the layer, so only the mean of many is a prediction. A state's shares are as the DFT code divides it among the atoms, and another division would give other shares.", "zero_of_the_shifts": "The blank only adds HfO₂ to HfO₂, which should shift nothing, yet its vacuum step lies 0.26 ± 0.05 V from that of the stack with no layer, for an unknown cause. So the zero of these shifts is unsure by about that much, and those from the blank were mostly more negative than the measured ones.", "threshold_shift_of_all_cells_V": {"mean": -0.722, "standard_error": 0.076, "cells": 127, "mean_from_the_stack_with_no_layer": -0.454}, "r2SCAN": {"vacuum_step_hafnia_less_silica_eV": -0.021, "slab_gap_eV": 4.013, "highest_filled_state_shares": {"O": 0.94, "Si": 0.01, "Hf": 0.04, "Ca": 0.01, "La": 0.0}, "lowest_empty_state_shares": {"O": 0.66, "Si": 0.2, "Hf": 0.02, "Ca": 0.03, "La": 0.08}, "threshold_shift_V": -1.656, "largest_force_left_eV_per_angstrom": 0.108, "dopants": {"Ca": {"effective_coordination_number": 4.75, "oxygen_bond_angstrom": 2.336, "share_of_its_oxygens_on_Si": 0.28, "share_of_its_oxygens_on_Hf": 0.72}, "La": {"effective_coordination_number": 5.2, "oxygen_bond_angstrom": 2.409, "share_of_its_oxygens_on_Si": 0.47, "share_of_its_oxygens_on_Hf": 0.53}}, "Si_O_Si_bridges": 44, "oxygens_on_one_Si": 8, "O_O_bonds": 0}, "structure_from_the_learned_potentials": {"cell_angstrom": [10.5, 10.5, 29.0], "elements": "O O O O Si O O Si Si Si O O Si O O O O Si Si O O O O O Si Si O Si O O O O O Si Si Si O Si Si Si Si O O O O O O Si O O O O O O O O O O Si Si Si O O Si O O Si O O O Si O O O Hf O O Hf O O O Hf O O Hf O Hf Hf O O O O Hf Hf Hf O O O Hf Hf O O O O O O O Hf Hf Hf Hf O O Hf Hf O O O O Hf O O Hf Hf O Hf O Hf O O O Hf O O O O O O Hf O O O O O O Ca La O O O O O O La Ca Ca O Ca La La O O", "tags": "010010111110011101101110100110101000000001110010011010100001000001101110212112121222212221121112211222222211111112221111121121121212121222221211111111111111111111", "positions_angstrom": [[6.782, 2.084, 7.512], [8.89, 5.749, 10.259], [2.41, 1.189, 8.309], [6.141, 0.869, 5.272], [2.481, 5.41, 14.545], [6.708, 7.78, 6.541], [5.006, 7.833, 12.059], [10.295, 0.654, 11.546], [10.358, 5.185, 9.781], [9.125, 8.489, 12.497], [2.367, 3.048, 11.728], [4.824, 8.987, 5.393], [7.979, 6.825, 6.959], [5.043, 2.585, 11.904], [4.573, 5.837, 10.235], [2.132, 6.222, 13.108], [10.348, 5.186, 8.194], [2.388, 0.359, 9.702], [8.237, 7.222, 9.85], [9.706, 1.882, 7.915], [1.196, 0.527, 10.778], [6.659, 7.162, 10.045], [0.889, 6.131, 10.672], [5.014, 4.557, 7.709], [6.479, 1.712, 11.441], [10.426, 5.354, 6.579], [1.465, 5.712, 6.127], [0.777, 3.313, 11.759], [2.282, 9.309, 9.269], [2.702, 5.34, 8.405], [0.175, 3.658, 10.288], [10.083, 3.88, 6.022], [10.493, 2.034, 12.442], [9.359, 0.531, 8.749], [7.016, 2.098, 5.899], [4.957, 0.007, 6.0], [5.346, 5.989, 5.451], [6.513, 0.741, 8.369], [1.21, 9.049, 8.033], [5.143, 7.518, 6.06], [9.977, 2.309, 6.368], [8.838, 8.316, 10.885], [9.932, 9.955, 12.558], [0.225, 4.594, 12.653], [9.336, 6.486, 6.083], [7.905, 10.429, 8.388], [3.601, 0.915, 10.633], [2.366, 6.455, 7.278], [0.948, 1.643, 6.033], [6.531, 0.491, 12.477], [6.174, 1.177, 9.898], [7.331, 5.355, 7.148], [4.102, 5.602, 14.631], [8.602, 1.874, 5.559], [3.886, 3.408, 9.649], [1.222, 7.476, 7.823], [6.362, 3.542, 5.499], [3.753, 7.246, 6.924], [2.174, 0.802, 6.713], [5.622, 6.648, 11.198], [5.979, 4.816, 6.429], [10.334, 9.829, 8.308], [5.356, 10.391, 7.598], [4.13, 4.898, 9.026], [1.809, 9.721, 6.685], [1.524, 5.899, 15.711], [3.729, 2.546, 10.972], [3.577, 0.885, 5.893], [9.264, 0.829, 10.333], [6.381, 5.702, 12.296], [0.766, 6.164, 12.307], [8.545, 7.534, 8.278], [7.654, 5.66, 21.901], [9.342, 7.522, 20.065], [2.402, 6.779, 22.198], [7.671, 5.447, 15.081], [9.641, 3.827, 16.016], [9.404, 1.528, 22.199], [2.466, 4.159, 19.164], [7.652, 8.186, 21.709], [4.11, 1.794, 18.106], [4.152, 4.196, 23.298], [4.144, 2.939, 21.715], [5.903, 8.152, 23.661], [2.402, 1.53, 22.199], [7.882, 4.797, 18.037], [5.904, 6.778, 22.193], [4.152, 9.445, 23.296], [2.405, 5.345, 23.728], [0.706, 2.072, 17.974], [9.372, 0.882, 16.063], [0.649, 8.186, 21.712], [7.529, 8.272, 19.515], [2.311, 0.477, 18.422], [4.15, 3.079, 19.624], [5.906, 5.344, 23.721], [0.65, 2.936, 21.717], [7.629, 2.186, 17.941], [4.112, 10.356, 15.826], [5.904, 1.528, 22.198], [9.403, 2.9, 23.669], [2.4, 8.152, 23.667], [5.902, 0.092, 23.724], [2.404, 0.094, 23.725], [4.152, 0.413, 21.906], [7.652, 2.936, 21.714], [5.66, 4.338, 16.658], [7.662, 3.655, 16.296], [5.917, 0.517, 18.411], [0.713, 3.215, 19.662], [4.138, 8.253, 19.506], [7.868, 10.045, 18.494], [0.33, 10.018, 18.595], [0.652, 9.441, 23.296], [7.653, 9.44, 23.294], [9.404, 0.091, 23.726], [9.638, 4.347, 19.756], [5.96, 0.503, 16.32], [5.952, 6.945, 20.038], [9.37, 0.795, 18.058], [5.796, 9.476, 19.746], [7.653, 0.411, 21.907], [7.848, 3.403, 19.6], [6.019, 5.777, 18.136], [9.402, 8.149, 23.664], [0.737, 8.208, 19.557], [4.139, 9.782, 17.892], [7.654, 4.194, 23.294], [5.906, 1.763, 20.057], [9.402, 5.343, 23.723], [2.426, 6.994, 20.047], [0.653, 4.193, 23.3], [2.369, 1.752, 20.104], [5.902, 2.904, 23.666], [4.349, 6.931, 17.944], [0.653, 0.41, 21.906], [0.655, 5.658, 21.907], [2.402, 2.903, 23.671], [9.405, 6.777, 22.194], [4.144, 8.188, 21.711], [9.368, 1.804, 19.975], [4.152, 5.662, 21.906], [3.933, 1.093, 14.278], [0.55, 7.158, 17.964], [7.638, 2.784, 11.55], [7.566, 0.389, 14.605], [0.743, 2.258, 15.561], [10.151, 7.217, 12.819], [7.121, 2.743, 14.553], [7.953, 8.524, 13.565], [2.359, 3.755, 14.479], [7.32, 7.312, 17.766], [2.481, 9.456, 19.718], [5.929, 7.063, 14.352], [2.36, 5.959, 17.782], [9.502, 6.14, 16.779], [2.2, 0.424, 16.393], [4.541, 9.959, 12.611], [8.154, 4.376, 13.027], [4.708, 3.21, 14.633], [5.793, 4.284, 19.538], [4.58, 8.889, 14.657]]}, "structure_after_r2SCAN": {"cell_angstrom": [10.5, 10.5, 29.0], "elements": "O O O O Si O O Si Si Si O O Si O O O O Si Si O O O O O Si Si O Si O O O O O Si Si Si O Si Si Si Si O O O O O O Si O O O O O O O O O O Si Si Si O O Si O O Si O O O Si O O O Hf O O Hf O O O Hf O O Hf O Hf Hf O O O O Hf Hf Hf O O O Hf Hf O O O O O O O Hf Hf Hf Hf O O Hf Hf O O O O Hf O O Hf Hf O Hf O Hf O O O Hf O O O O O O Hf O O O O O O Ca La O O O O O O La Ca Ca O Ca La La O O", "tags": "010010111110011101101110100110101000000001110010011010100001000001101110212112121222212221121112211222222211111112221111121121121212121222221211111111111111111111", "positions_angstrom": [[6.782, 2.084, 7.512], [8.89, 5.761, 10.265], [2.41, 1.189, 8.309], [6.141, 0.869, 5.272], [2.544, 5.502, 14.362], [6.708, 7.78, 6.541], [5.022, 7.896, 11.972], [10.324, 0.707, 11.519], [10.36, 5.212, 9.771], [9.182, 8.539, 12.453], [2.41, 3.051, 11.667], [4.824, 8.987, 5.393], [7.979, 6.825, 6.959], [5.107, 2.631, 11.828], [4.555, 5.851, 10.218], [2.254, 6.3, 12.906], [10.348, 5.186, 8.194], [2.409, 0.358, 9.697], [8.233, 7.234, 9.847], [9.706, 1.882, 7.915], [1.214, 0.568, 10.743], [6.656, 7.16, 9.99], [0.891, 6.212, 10.57], [5.014, 4.557, 7.709], [6.548, 1.795, 11.365], [10.426, 5.354, 6.579], [1.465, 5.712, 6.127], [0.842, 3.367, 11.716], [2.29, 9.31, 9.261], [2.702, 5.34, 8.405], [0.215, 3.692, 10.255], [10.083, 3.88, 6.022], [10.533, 2.099, 12.403], [9.359, 0.531, 8.749], [7.016, 2.098, 5.899], [4.957, 0.007, 6.0], [5.346, 5.989, 5.451], [6.513, 0.741, 8.369], [1.21, 9.049, 8.033], [5.143, 7.518, 6.06], [9.977, 2.309, 6.368], [8.848, 8.344, 10.852], [9.99, 9.998, 12.519], [0.32, 4.677, 12.569], [9.336, 6.486, 6.083], [7.905, 10.429, 8.388], [3.631, 0.918, 10.603], [2.366, 6.455, 7.278], [0.948, 1.643, 6.033], [6.661, 0.576, 12.388], [6.153, 1.188, 9.869], [7.331, 5.355, 7.148], [4.138, 5.72, 14.564], [8.602, 1.874, 5.559], [3.901, 3.397, 9.603], [1.222, 7.476, 7.823], [6.362, 3.542, 5.499], [3.753, 7.246, 6.924], [2.174, 0.802, 6.713], [5.614, 6.677, 11.157], [5.979, 4.816, 6.429], [10.334, 9.829, 8.308], [5.356, 10.391, 7.598], [4.13, 4.898, 9.026], [1.809, 9.721, 6.685], [1.52, 6.015, 15.458], [3.774, 2.544, 10.935], [3.577, 0.885, 5.893], [9.275, 0.854, 10.324], [6.38, 5.738, 12.245], [0.84, 6.245, 12.205], [8.545, 7.534, 8.278], [7.817, 5.851, 21.598], [9.499, 7.683, 19.759], [2.565, 6.97, 21.894], [7.853, 5.604, 14.856], [9.774, 3.913, 15.654], [9.567, 1.719, 21.896], [2.635, 4.344, 18.837], [7.815, 8.377, 21.406], [4.255, 1.994, 17.784], [4.315, 4.387, 22.994], [4.307, 3.13, 21.411], [6.065, 8.343, 23.357], [2.565, 1.722, 21.896], [8.062, 4.996, 17.752], [6.067, 6.969, 21.889], [4.314, 9.636, 22.992], [2.568, 5.536, 23.424], [0.845, 2.241, 17.688], [9.496, 0.972, 15.82], [0.812, 8.377, 21.408], [7.697, 8.449, 19.209], [2.436, 0.643, 18.181], [4.313, 3.264, 19.316], [6.068, 5.535, 23.418], [0.813, 3.128, 21.413], [7.792, 2.374, 17.677], [4.215, 10.498, 15.621], [6.066, 1.719, 21.894], [9.566, 3.092, 23.366], [2.563, 8.344, 23.364], [6.065, 0.283, 23.421], [2.566, 0.285, 23.422], [4.315, 0.604, 21.602], [7.815, 3.127, 21.41], [5.822, 4.536, 16.41], [7.828, 3.816, 16.072], [6.067, 0.684, 18.156], [0.888, 3.407, 19.363], [4.291, 8.44, 19.222], [8.016, 10.223, 18.214], [0.47, 10.2, 18.361], [0.815, 9.632, 22.993], [7.816, 9.632, 22.991], [9.566, 0.282, 23.422], [9.82, 4.536, 19.447], [6.06, 0.708, 16.063], [6.126, 7.12, 19.735], [9.523, 0.967, 17.813], [5.962, 9.644, 19.472], [7.816, 0.602, 21.604], [8.026, 3.605, 19.331], [6.194, 5.972, 17.887], [9.565, 8.34, 23.36], [0.887, 8.38, 19.263], [4.282, 9.975, 17.667], [7.817, 4.385, 22.991], [6.04, 1.938, 19.756], [9.565, 5.534, 23.42], [2.594, 7.171, 19.728], [0.816, 4.384, 22.997], [2.538, 1.954, 19.804], [6.064, 3.095, 23.362], [4.53, 7.128, 17.637], [0.816, 0.601, 21.603], [0.818, 5.849, 21.604], [2.564, 3.094, 23.368], [9.568, 6.968, 21.891], [4.307, 8.379, 21.408], [9.525, 2.003, 19.69], [4.315, 5.853, 21.603], [3.993, 1.209, 14.062], [0.728, 7.37, 17.649], [7.69, 2.881, 11.353], [7.683, 0.493, 14.474], [0.869, 2.284, 15.263], [10.237, 7.291, 12.754], [7.208, 2.894, 14.348], [8.009, 8.576, 13.51], [2.443, 3.859, 14.278], [7.461, 7.511, 17.45], [2.63, 9.636, 19.468], [6.022, 7.126, 14.313], [2.534, 6.167, 17.483], [9.749, 6.274, 16.414], [2.293, 0.514, 16.159], [4.668, 10.021, 12.484], [8.251, 4.469, 12.856], [4.821, 3.304, 14.551], [5.97, 4.455, 19.26], [4.734, 9.016, 14.518]]}, "run_times": ["melt and quench of 2 cells with the learned potential PET-MAD, 64 runs (162 atoms): 2,109 to 5,651 s each on 4 vCPUs (AMD EPYC, Intel Xeon).", "r²SCAN relaxation, 128 runs (162 atoms): 99 to 1,797 s each on 16 vCPUs (AMD EPYC, Intel Xeon).", "HSE06 single point, 4 runs (162 atoms): 420 to 709 s each on 16 vCPUs (AMD EPYC)."]}